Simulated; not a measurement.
{"series": "A metal's adatom takes a ligand from the terrace and desorbs (the element that it takes: O; the atoms of that element that it already has: 2; its other ligands, which are O atoms: 0; the atoms of that element on the cell's terrace: 1)", "what_changes": "the metal and its face", "about": "These values are gathered from the members' own records, and the series may have further members that aren't given here. A pair of members is compared in the methods that have both. The methods disagree on it if two put it in opposite orders, each by more than any stated margin, and it's otherwise too close to tell if one is within that margin. Signs are counted likewise. A percentage is null where the mean size is within the margin. Agreement between methods doesn't show that they're right.", "quantities": [{"quantity": "the barrier to the ligand's uptake, from the lowest earlier minimum, in eV", "methods_and_checks": [{"for": ["Ir on Ir(111)", "Mo on Mo(110)", "Re on Re(0001)", "Ru on Ru(0001)", "W on W(110)"], "about": "Plane-wave PAW DFT on slabs in the DFT code, with no zero-point terms. A learned potential proposed the structures, r²SCAN+rVV10 converged them, and any other method is a single point on those. This sort of step hasn't been checked against measurements. In a related check of 14 measured bonds of H, O, Cl and I atoms to metals, r²SCAN+rVV10 overbound by a mean 12% (28% in the four with a halogen), where RPBE erred by 5%. RPBE has no dispersion term, so can put a state that dispersion binds, as it does a large adsorbed molecule, far too high. The methods' agreement is therefore also counted without it. Each member's path starts from just one arrangement. So a difference of several tenths of an eV, or as much as a barrier itself, may only reflect the side from which the ligand comes, or a missed path."}, {"for": ["Ru on Ru(10-10)"], "about": "Plane-wave PAW DFT on slabs in the DFT code, with no zero-point terms. A learned potential proposed the structures, r²SCAN+rVV10 converged them, and any other method is a single point on those. This sort of step hasn't been checked against measurements. In a related check of 14 measured bonds of H, O, Cl and I atoms to metals, r²SCAN+rVV10 overbound by a mean 12% (28% in the four with a halogen), where RPBE erred by 5%. The methods' agreement is therefore also counted without them. Each member's path starts from just one arrangement. So a difference of several tenths of an eV, or as much as a barrier itself, may only reflect the side from which the ligand comes, or a missed path."}], "members": [{"member": "Ir on Ir(111)", "note": "Its own record lists a doubt. The barrier counts from before a move of 2.8 Å to the path's start, whose own saddle wasn't located. Its path ends 0.20 eV above the lowest adsorbed product found. ", "r²SCAN+rVV10": 1.09, "rev-vdW-DF2": 1.01, "RPBE": 1.04}, {"member": "Mo on Mo(110)", "note": "Its own record lists a doubt. It counts from a form of the surface 0.17 eV below the prepared one. One of its adsorbed product's ligands still sits in a hollow of the terrace. The barrier counts from before a move of 3.7 Å to the path's start, whose own saddle wasn't located. ", "r²SCAN+rVV10": 1.25, "rev-vdW-DF2": 1.19, "RPBE": 1.22}, {"member": "Re on Re(0001)", "note": "Its own record lists a doubt. It counts from a form of the surface 0.19 eV below the prepared one. The barrier counts from before a move of 2.6 Å to the path's start, whose own saddle wasn't located. ", "r²SCAN+rVV10": 1.52, "rev-vdW-DF2": 1.31, "RPBE": 1.19}, {"member": "Ru on Ru(0001)", "note": "Its own record lists a doubt. It counts from a form of the surface 0.15 eV below the prepared one. The barrier counts from before a move of 3.1 Å to the path's start, whose own saddle wasn't located. Its path ends 0.47 eV above the lowest adsorbed product found. ", "rev-vdW-DF2": 1.28, "RPBE": 1.22}, {"member": "Ru on Ru(10-10)", "note": "Its own record lists a doubt. The barrier's saddle is that of the approach across the terrace, with the new bond's atoms still 3.0 Å apart. The barrier counts from before a move of 3.3 Å to the path's start, whose own saddle wasn't located. ", "r²SCAN+rVV10": 0.71, "rev-vdW-DF2": 0.65, "RPBE": 0.57}, {"member": "W on W(110)", "note": "Its own record lists a doubt. It counts from a form of the surface 0.32 eV below the prepared one. The barrier counts from before a move of 5.3 Å to the path's start, whose own saddle wasn't located. ", "r²SCAN+rVV10": 1.47, "rev-vdW-DF2": 1.44, "RPBE": 1.58}]}, {"quantity": "the reaction energy of the ligand's uptake, to the lowest adsorbed product found, in eV", "methods_and_checks": [{"for": ["Ir on Ir(111)", "Mo on Mo(110)", "Re on Re(0001)", "Ru on Ru(0001)", "W on W(110)"], "about": "Plane-wave PAW DFT on slabs in the DFT code, with no zero-point terms. A learned potential proposed the structures, r²SCAN+rVV10 converged them, and any other method is a single point on those. This sort of step hasn't been checked against measurements. In a related check of 14 measured bonds of H, O, Cl and I atoms to metals, r²SCAN+rVV10 overbound by a mean 12% (28% in the four with a halogen), where RPBE erred by 5%. RPBE has no dispersion term, so can put a state that dispersion binds, as it does a large adsorbed molecule, far too high. The methods' agreement is therefore also counted without it."}, {"for": ["Ru on Ru(10-10)"], "about": "Plane-wave PAW DFT on slabs in the DFT code, with no zero-point terms. A learned potential proposed the structures, r²SCAN+rVV10 converged them, and any other method is a single point on those. This sort of step hasn't been checked against measurements. In a related check of 14 measured bonds of H, O, Cl and I atoms to metals, r²SCAN+rVV10 overbound by a mean 12% (28% in the four with a halogen), where RPBE erred by 5%. The methods' agreement is therefore also counted without them."}], "members": [{"member": "Ir on Ir(111)", "note": "Its own record lists a doubt.", "r²SCAN+rVV10": 0.77, "rev-vdW-DF2": 0.69, "RPBE": 0.59}, {"member": "Mo on Mo(110)", "note": "Its own record lists a doubt. It counts from a form of the surface 0.17 eV below the prepared one. One of its adsorbed product's ligands still sits in a hollow of the terrace.", "r²SCAN+rVV10": 1.04, "rev-vdW-DF2": 1.0}, {"member": "Re on Re(0001)", "note": "Its own record lists a doubt. It counts from a form of the surface 0.19 eV below the prepared one. r²SCAN+rVV10 chose that product, and in RPBE the path's end is lower.", "r²SCAN+rVV10": 0.97, "rev-vdW-DF2": 0.82}, {"member": "Ru on Ru(0001)", "note": "Its own record lists a doubt. It counts from a form of the surface 0.15 eV below the prepared one.", "r²SCAN+rVV10": 0.86, "rev-vdW-DF2": 0.79, "RPBE": 0.45}, {"member": "Ru on Ru(10-10)", "note": "Its own record lists a doubt.", "rev-vdW-DF2": 0.58, "RPBE": 0.57}, {"member": "W on W(110)", "note": "Its own record lists a doubt. It counts from a form of the surface 0.32 eV below the prepared one.", "r²SCAN+rVV10": 1.13, "RPBE": 0.82}]}, {"quantity": "the desorption energy of the lowest adsorbed product found, in eV", "methods_and_checks": [{"for": ["Ir on Ir(111)", "Mo on Mo(110)", "Re on Re(0001)", "Ru on Ru(0001)", "W on W(110)"], "about": "Plane-wave PAW DFT on slabs in the DFT code, with no zero-point terms. A learned potential proposed the structures, r²SCAN+rVV10 converged them, and any other method is a single point on those. This sort of step hasn't been checked against measurements. In a related check of 14 measured bonds of H, O, Cl and I atoms to metals, r²SCAN+rVV10 overbound by a mean 12% (28% in the four with a halogen), where RPBE erred by 5%. RPBE has no dispersion term, so can put a state that dispersion binds, as it does a large adsorbed molecule, far too high. The methods' agreement is therefore also counted without it."}, {"for": ["Ru on Ru(10-10)"], "about": "Plane-wave PAW DFT on slabs in the DFT code, with no zero-point terms. A learned potential proposed the structures, r²SCAN+rVV10 converged them, and any other method is a single point on those. This sort of step hasn't been checked against measurements. In a related check of 14 measured bonds of H, O, Cl and I atoms to metals, r²SCAN+rVV10 overbound by a mean 12% (28% in the four with a halogen), where RPBE erred by 5%. The methods' agreement is therefore also counted without them."}], "members": [{"member": "Ir on Ir(111)", "note": "Its own record lists a doubt.", "r²SCAN+rVV10": 3.39, "rev-vdW-DF2": 2.98, "RPBE": 1.74}, {"member": "Mo on Mo(110)", "note": "Its own record lists a doubt. One of its adsorbed product's ligands still sits in a hollow of the terrace.", "r²SCAN+rVV10": 6.72, "rev-vdW-DF2": 6.09, "RPBE": 4.22}, {"member": "Re on Re(0001)", "note": "Its own record lists a doubt. r²SCAN+rVV10 chose that product, and in RPBE the path's end is lower.", "r²SCAN+rVV10": 4.9, "rev-vdW-DF2": 4.44, "RPBE": 3.14}, {"member": "Ru on Ru(0001)", "note": "Its own record lists a doubt.", "r²SCAN+rVV10": 5.5, "rev-vdW-DF2": 4.84, "RPBE": 3.46}, {"member": "Ru on Ru(10-10)", "note": "Its own record lists a doubt.", "r²SCAN+rVV10": 6.93, "rev-vdW-DF2": 6.46, "RPBE": 4.84}, {"member": "W on W(110)", "note": "Its own record lists a doubt.", "r²SCAN+rVV10": 6.63, "rev-vdW-DF2": 5.99, "RPBE": 4.79}], "agreement": {"margin": 0.03, "rev-vdW-DF2 against r²SCAN+rVV10": {"on_each_member's_sign": {"agree": 6, "disagree": 0}, "on_each_pair's_order": {"agree": 15, "disagree": 0}, "mean_difference": -0.545, "mean_absolute_difference_as_percent_of_the_mean_size": 9.6, "mean_absolute_difference_in_changes_between_members_as_percent_of_their_mean_size": 8.0}, "RPBE against r²SCAN+rVV10": {"on_each_member's_sign": {"agree": 6, "disagree": 0}, "on_each_pair's_order": {"agree": 14, "disagree": 1}, "mean_difference": -1.98, "mean_absolute_difference_as_percent_of_the_mean_size": 34.9, "mean_absolute_difference_in_changes_between_members_as_percent_of_their_mean_size": 22.4}}}, {"quantity": "the reaction energy, to the product in the gas, in eV", "methods_and_checks": [{"for": ["Ir on Ir(111)", "Mo on Mo(110)", "Re on Re(0001)", "Ru on Ru(0001)", "W on W(110)"], "about": "Plane-wave PAW DFT on slabs in the DFT code, with no zero-point terms. A learned potential proposed the structures, r²SCAN+rVV10 converged them, and any other method is a single point on those. This sort of step hasn't been checked against measurements. In a related check of 14 measured bonds of H, O, Cl and I atoms to metals, r²SCAN+rVV10 overbound by a mean 12% (28% in the four with a halogen), where RPBE erred by 5%. RPBE has no dispersion term, so can put a state that dispersion binds, as it does a large adsorbed molecule, far too high. The methods' agreement is therefore also counted without it."}, {"for": ["Ru on Ru(10-10)"], "about": "Plane-wave PAW DFT on slabs in the DFT code, with no zero-point terms. A learned potential proposed the structures, r²SCAN+rVV10 converged them, and any other method is a single point on those. This sort of step hasn't been checked against measurements. In a related check of 14 measured bonds of H, O, Cl and I atoms to metals, r²SCAN+rVV10 overbound by a mean 12% (28% in the four with a halogen), where RPBE erred by 5%. The methods' agreement is therefore also counted without them."}], "members": [{"member": "Ir on Ir(111)", "note": "Its own record lists a doubt.", "r²SCAN+rVV10": 4.15, "rev-vdW-DF2": 3.66, "RPBE": 2.33}, {"member": "Mo on Mo(110)", "note": "Its own record lists a doubt. It counts from a form of the surface 0.17 eV below the prepared one. One of its adsorbed product's ligands still sits in a hollow of the terrace.", "r²SCAN+rVV10": 7.76, "rev-vdW-DF2": 7.09, "RPBE": 5.27}, {"member": "Re on Re(0001)", "note": "Its own record lists a doubt. It counts from a form of the surface 0.19 eV below the prepared one.", "r²SCAN+rVV10": 5.88, "rev-vdW-DF2": 5.26, "RPBE": 3.78}, {"member": "Ru on Ru(0001)", "note": "Its own record lists a doubt. It counts from a form of the surface 0.15 eV below the prepared one.", "r²SCAN+rVV10": 6.36, "rev-vdW-DF2": 5.63, "RPBE": 3.9}, {"member": "Ru on Ru(10-10)", "note": "Its own record lists a doubt.", "r²SCAN+rVV10": 7.58, "rev-vdW-DF2": 7.04, "RPBE": 5.4}, {"member": "W on W(110)", "note": "Its own record lists a doubt. It counts from a form of the surface 0.32 eV below the prepared one.", "r²SCAN+rVV10": 7.76, "rev-vdW-DF2": 7.05, "RPBE": 5.62}], "agreement": {"margin": 0.03, "rev-vdW-DF2 against r²SCAN+rVV10": {"on_each_member's_sign": {"agree": 6, "disagree": 0}, "on_each_pair's_order": {"agree": 13, "disagree": 0, "too_close_to_tell": 2}, "mean_difference": -0.627, "mean_absolute_difference_as_percent_of_the_mean_size": 9.5, "mean_absolute_difference_in_changes_between_members_as_percent_of_their_mean_size": 7.1}, "RPBE against r²SCAN+rVV10": {"on_each_member's_sign": {"agree": 6, "disagree": 0}, "on_each_pair's_order": {"agree": 13, "disagree": 1, "too_close_to_tell": 1}, "mean_difference": -2.2, "mean_absolute_difference_as_percent_of_the_mean_size": 33.4, "mean_absolute_difference_in_changes_between_members_as_percent_of_their_mean_size": 17.9}}}]}